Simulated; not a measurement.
{"formula": "Cd(CH4N2S)2(SCN)2·2H2O", "space_group": "P-1", "property": "point defect", "of": {"defect": "N on O's site"}, "method": {"name": "r²SCAN+rVV10 supercell at one k-point, searched from several starting structures in PBEsol, corrected for its size, and set against HSE06's band edges", "program": "VASP 6.6.1, with our DFT code for the band edges and the permittivity, and pydefect 0.10.1 for the correction"}, "notes": ["Charges from +1 to −1 were calculated, in a supercell of 116 atoms whose images lie 10.3 Å apart. There, at one mean-value k-point, away from Γ, VASP relaxed ten defect structures with PBEsol, and then, with r²SCAN+rVV10, the best at each charge that the defect held. A relaxation stops, often at its first step in the second functional, once it is predicted to gain under 4 meV more in the first or 8 meV in the second, and that gain is counted. One that runs out of steps may have up to 50 meV left. The size correction (after Kumagai and Oba) uses a static permittivity of 4.7 to 6.5 by axis.", "Only the nearest neighbours are listed, so longer bonds may be left out.", "The remaining notes are on the crystal's structure and ground state.", "The gap in r²SCAN+rVV10 is typically 20 to 30% too narrow, by our tests."], "caution": "Some of these results are doubtful; see the notes after them.", "structure": {"cell": {"a": 5.76, "b": 7.15, "c": 8.66, "alpha": 75.14, "beta": 77.95, "gamma": 89.74}, "sites": [["Cd", "1a", 0, 0, 0], ["C", "2i", 0.0767, 0.2039, 0.5646], ["C", "2i", 0.4949, 0.2272, 0.0258], ["O", "2i", 0.3088, 0.5721, 0.6831], ["N", "2i", 0.1527, 0.8458, 0.4002], ["N", "2i", 0.1701, 0.3281, 0.4224], ["N", "2i", 0.3062, 0.1471, 0.0765], ["H", "2i", 0.0651, 0.3797, 0.3423], ["H", "2i", 0.2255, 0.9452, 0.2947], ["H", "2i", 0.2567, 0.7861, 0.4793], ["H", "2i", 0.2858, 0.593, 0.7922], ["H", "2i", 0.3061, 0.4312, 0.6999], ["H", "2i", 0.3475, 0.3639, 0.39], ["S", "2i", 0.2424, 0.6621, 0.0414], ["S", "2i", 0.2591, 0.1133, 0.6981]], "relaxed_in": "r²SCAN+rVV10", "starting_structure": "a measured one from the Crystallography Open Database"}, "values": {"stable_charges": null, "transition_levels": null, "formation_energy_with_fermi_level_at_valence_band_top_eV": null, "formation_energy_with_fermi_level_in_mid_gap_eV": null}, "ground_state": {"method": "r²SCAN+rVV10", "program": "our DFT code", "energy_above_hull_meV_per_atom": 88, "magnetic_order": "none"}, "notes_on_the_results": {"notes": ["The band edges are HSE06's, by our DFT code, 4.7 eV apart. Aligned by the mean electrostatic potential, HSE06's valence-band top lies 0.42 eV below r²SCAN+rVV10's, and its conduction-band bottom 0.37 eV above r²SCAN+rVV10's, whose gap is 3.94 eV with the supercell's settings. Unless it is said below, a deep level stays put while those edges move, so its depth changes by that edge's shift.", "The defect's levels aren't settled, since at a charge of +1 a run didn't finish or didn't settle.", "The study goes on without counting those runs of the defect, so none of the numbers below is settled. As the Fermi level rises through the gap, the defect's charge goes from +1 to 0, then −1. (+1/0) isn't settled: it comes out 1.61 eV above the valence-band top and 3.12 eV below the conduction-band bottom, but would move towards the trapped hole's level by as much as that one is too deep. The crossing (+1/−1) doesn't depend on that, and lies 1.73 eV above the valence-band top. (0/−1) lies 1.85 eV above the valence-band top and 2.89 eV below the conduction-band bottom: its hole traps itself on a single N (one with 1 C and 1 H neighbours). That comes from the closed shell's own orbital, counted from the band edge, which avoids the self-interaction that spreads such a carrier. This level moves with that edge, so HSE06's shift is no part of its depth. A missing state could only deepen the acceptor level.", "At a charge of −1, it has 3 H at 1.02 Å, where O had 2 H at 0.98 Å, and lies 0.4 Å off the site, and one H atom has moved 1.1 Å towards the defect's site. At a charge of +1, it has 2 H at 1.02 Å, where O had 2 H at 0.98 Å, and lies 1.2 Å off the site, and 4 H atoms have moved 1.0 to 1.3 Å off their sites. At a charge of 0 the defect has the trapped hole. 60% of its orbital is on one N, with 23% on one S nearby. The N's bond to H, of 1.02 Å, hardly changes, and its bond to C, of 1.29 Å, lengthens by 0.04 Å. The N moves 0.34 Å relative to those neighbours.", "Formation energy, not settled: 0.88 eV with the Fermi level in mid-gap (−0.21 eV at the valence-band top and −1.49 eV at the conduction-band bottom), with chemical potentials, counted from the elements at 0 K, of −0.02 eV for N and −2.33 eV for O, in equilibrium with elemental C, elemental S, solid C₃H₆N₆, solid (NH₄)₂S₅ from the Materials Project and solid NH₄CH₂O₂N from the Materials Project. By these energies the crystal can't form from H₂, N₂ and O₂ at 1000 K and 1 bar (−0.71 eV for H, −1.03 eV for N and −1.10 eV for O), so, of the growths that its competing phases allow, the one that needs the least of those gases is taken, whether or not it is the best. Where the energy is below zero, the defect would form until it had moved the Fermi level. These energies put the crystal 86 meV per atom above its competing phases of other formulas, so it is taken as level with them, which narrows the chemical potentials' range or fixes them.", "At a charge of 0 the defect can capture an electron from the conduction-band bottom, which frees 2.89 eV. Its luminescence isn't settled, since its levels aren't, so these numbers are only for information. The atoms then move, by 3.4 amu^½ Å in mass-weighted distance, and give 1.16 eV to phonons, so the emission peaks at 1.73 eV. Of that relaxation, 0.25 eV is the correction for the cell's size, mostly for the ions' polarisation beyond it. The motion and its forces are only those within the cell. By the forces that set off that motion, the phonons' mean energy is 105 meV, and so the Huang–Rhys factor is 11. That makes the band 0.82 eV wide at half its height in the cold, and 0.84 eV at 300 K. The two states' parabolas cross 0.65 eV up, which is the classical barrier to capture without light. Any error in HSE06's gap passes into these energies.", "At a charge of +1 at least one starting structure didn't settle, or rearranged the whole cell, and is left out.", "The remaining notes are on the crystal's structure and ground state.", "Its volume ends 5% smaller than in the measured structure from which it began. The calculation leaves out thermal and zero-point expansion."], "on_the_method": {"known_error": "This sort of defect wasn't checked systematically, but donors' levels deeper than 0.1 eV were 0.4 eV from measured ones on average, and anion vacancies' 0.6 eV; formation energies were 0.5 eV off for Schottky and Frenkel pairs, nearly all in halides, and a like calculation of neutral oxygen vacancies was 0.8 eV off."}}, "run_times": {"this_property": ["Our DFT code, r²SCAN single point, 2 runs (29 atoms): 7 s (36 k-points) and 13 s (128 k-points) on 16 vCPUs (AMD EPYC).", "Our DFT code, r²SCAN single point with band energies, 4 runs (29 atoms, 36 k-points): from 8 s (bands at 45 k-points) to 11 s (bands at 71 k-points) on 16 vCPUs (AMD EPYC), summing to 38 s.", "Our DFT code, HSE06 single point with band energies (29 atoms, 18 k-points, bands at 5 k-points): 1.9 min on 16 vCPUs (AMD EPYC).", "Our DFT code, r²SCAN single point with band energies (29 atoms, 60 k-points, bands at 4 k-points): 8 s on 16 vCPUs (AMD EPYC).", "Our DFT code, r²SCAN DFPT Γ-point phonons, permittivity and Born charges with their ground state (29 atoms, 36 k-points, further k-points of its own for the field's response): 68 s on 16 vCPUs (AMD EPYC).", "pydefect, finite-size charge corrections, 19 runs: 1 to 6 s each on 4 vCPUs, summing to 53 s.", "Its runs, timed or not, include those on the perfect crystal, and any on an element, but not those behind its hull of competing phases."]}}